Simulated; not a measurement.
{"formula": "ScGa2Al6", "space_group": "C2/m", "property": "orbital make-up of the electronic states", "method": {"name": "r²SCAN, with Löwdin's projections of the states", "program": "our DFT code", "known_error": "In our tests on 61 crystals, our DFT code and VASP agreed within 0.05 eV on a centre and 1 point on a share nine times in ten, but another choice of orbitals often changes a share by 10 to 60% of itself, and typically moves a centre by 0.1 eV, or by 0.3 for an early metal's d and 0.7 for a metal's p."}, "notes": ["Our DFT code projects the states on free atoms' orbitals, made orthogonal by Löwdin's method, and our own script averages over energy, so counts and shares are approximate.", "A shell's centre is the mean energy of the middle 80% of its filled states, over all its element's atoms, and its marks are the means around their 10% and 90% points. Its count includes its share of the bonds, so a formally empty shell has one too.", "Energies are from the Fermi level, and states are counted down to −17 eV. A shell may have gaps between its marks, so its centre is a mean and needn't be a level. Weight in a distant band can pull a mark far out, and the centre too.", "Densities of states are of both spins, and are converged to about 5%, except beside narrow peaks and in dips. Those at the Fermi level are averaged over about 0.1 eV, so beside a steep edge they take in its tail.", "The rest of the states lies in shells that aren't named, such as most elements' outer s, or in no orbital, as between the atoms. Most metals' empty p shells aren't projected on, so their neighbours' counts and shares take in part of that weight.", "The d shell of Sc is wide enough to take in part of the neighbours' states, so its weight in the filled states and at the Fermi level can be too high."], "structure": {"cell": {"a": 13.043, "b": 3.938, "c": 6.274, "beta": 110.32}, "sites": [["Sc", "2a", 0, 0, 0], ["Ga", "4i", 0.441, 0, 0.6591], ["Al", "4i", 0.1132, 0, 0.66], ["Al", "4i", 0.2261, 0, 0.3298], ["Al", "4i", 0.3304, 0, 0.9968]], "relaxed_in": "r²SCAN", "starting_structure": "a calculated one from the Alexandria database"}, "values": {"filled_shells": {"Sc 3d": {"electrons_per_atom": 2.1, "centre_eV": -1.99, "lower_mark_eV": -5.5, "upper_mark_eV": -0.3}, "Ga 4s": {"electrons_per_atom": 1.2, "centre_eV": -5.98, "lower_mark_eV": -10.0, "upper_mark_eV": -1.5}, "Ga 4p": {"electrons_per_atom": 2.1, "centre_eV": -3.8, "lower_mark_eV": -8.3, "upper_mark_eV": -0.7}, "Al 3p": {"electrons_per_atom": 2.0, "centre_eV": -4.27, "lower_mark_eV": -8.9, "upper_mark_eV": -0.8}}, "states_at_the_fermi_level_per_eV_per_atom": 0.44, "mean_states_per_eV_per_atom_in_ranges_from_the_fermi_level": {"−1.5 to 0 eV": 0.4, "−0.3 to 0 eV": 0.43, "0 to 0.3 eV": 0.42, "0 to 1.5 eV": 0.44}, "shares_at_the_fermi_level_percent": {"Al 3p": 40, "Sc 3d": 23, "Ga 4p": 15, "Ga 4s": 3, "the rest": 19}, "states_at_the_fermi_level_per_eV_per_atom_of_its_element": {"Sc 3d": 0.9, "Ga 4s": 0.064, "Ga 4p": 0.29, "Al 3p": 0.26}}, "ground_state": {"method": "r²SCAN", "program": "our DFT code", "energy_above_hull_meV_per_atom": 99, "magnetic_order": "none"}, "notes_on_the_results": {"notes": ["Within 1.5 eV of the Fermi level the density of states, per eV and atom and averaged over about 0.1 eV, is highest (0.51) at +1.45 eV. Within 1.5 eV of the Fermi level it is lowest (0.36) at −1.45 eV."]}, "run_times": {"this_property": ["Our DFT code, r²SCAN single point with density of states (9 atoms, 600 k-points, 3,564-point k-mesh for the density of states): 47 s on 16 vCPUs (Intel Xeon)."]}}